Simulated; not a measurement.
{"formula": "BaSrBr4", "space_group": "R-3m", "property": "relaxed structure and formation energy", "method": {"name": "r²SCAN+rVV10", "program": "dft"}, "notes": ["A learned potential took the relaxation's first steps, and DFT finished it. No distortion of lower symmetry was looked for, except any that an order of spins or orbitals brings, so the crystal may be unstable against one.", "The hull is built from a list of measured and predicted phases of these elements, in the same method. Most of those were relaxed by a learned potential and then loosely by DFT, which in a few left the potential's cell as it was.", "A label such as Br1 counts that element's sites, in the structure's order.", "The formation energy is relative to bcc Ba, fcc Sr (ferromagnetic in r²SCAN+rVV10, unlike the real metal; the moments lower that metal by about 8 meV per Sr atom) and solid Br₂.", "Our list of phases has no other structure of this formula, so none was compared.", "The gap of a halide in r²SCAN+rVV10 is typically 25 to 35% too narrow, by our tests."], "values": {"formation_energy_eV_per_atom": -2.464, "energy_above_hull_meV_per_atom": 30, "cohesive_energy_eV_per_atom": 4.15, "band_gap_eV": 4.9, "gap_is_direct": false, "least_direct_gap_eV": 4.95, "density_g_per_cm3": 4.27, "volume_Å3_per_atom": 35.29, "magnetic_order": "none", "dimensions_of_bonding": 3, "is_polar": false, "nearest_neighbours_Å": {"Sr–Br": 3.16, "Ba–Br": 3.28}, "neighbours": {"Ba": "8 Br (6 at 3.28 and 2 at 3.33 Å) [BaBr₈ cube]", "Sr": "8 Br (2 at 3.16 and 6 at 3.23 Å) [SrBr₈ cube]", "Br1": "3 Sr at 3.23 Å and 1 Ba at 3.33 Å", "Br2": "1 Sr at 3.16 Å and 3 Ba at 3.28 Å"}, "lowest_mixture_of_other_formulas": [{"formula": "Ba2SrBr6", "space_group": "P-62m", "share_of_atoms": 0.75, "formation_energy_eV_per_atom": -2.517, "structure_is_by_analogy": true}, {"formula": "SrBr2", "space_group": "P4/n", "share_of_atoms": 0.25, "formation_energy_eV_per_atom": -2.424, "structure_is_from": "the Materials Project"}], "energy_above_that_mixture_meV_per_atom": 30}, "structure": {"cell": {"a": 5.318, "c": 25.943}, "sites": [["Ba", "3a", 0, 0, 0], ["Sr", "3b", 0, 0, 0.5], ["Br", "6c", 0, 0, 0.1284], ["Br", "6c", 0, 0, 0.3784]], "relaxed_in": "r²SCAN+rVV10", "before_relaxation": {"source": "a calculated one from the Alexandria database", "space_group": "R-3m", "cell": {"a": 5.404, "c": 26.309}, "sites": [["Ba", "3a", 0, 0, 0], ["Sr", "3b", 0, 0, 0.5], ["Br", "6c", 0, 0, 0.1285], ["Br", "6c", 0, 0, 0.3784]]}}, "notes_on_the_results": {"notes": ["Through its 8 Br, Ba shares edges with 6 Ba and 6 Sr. Through its 8 Br, Sr shares edges with 6 Ba and 6 Sr.", "The relaxed crystal is itself among the listed phases, one from Alexandria.", "No moments survive from a start with parallel spins.", "The band gap is indirect, from the zone-boundary point k = (0, 0.5, 1) to Γ. The least direct gap lies at the zone-boundary point k = (0, 0.5, 1). Here k is in the reciprocal axes of the conventional cell."], "on_the_method": {"known_error": "On compounds with a large volume per atom in our tests, it missed measured formation enthalpies by 0.06 eV per atom and volumes by 1.7% on average. Its competing phases and elements may have used any of our builds. Put on one zero, their energies agreed within 0.13 meV per atom in nine of ten, but about one magnetic run in fifty ended in another state."}}, "run_times": {"relaxation_and_ground_state": ["The learned potential PET-MAD, first guess at the structure, which DFT may not use (6 atoms): 12 s on 4 vCPUs (AMD EPYC).", "r²SCAN+rVV10 single point (6 atoms, 49 k-points, spin-polarised): 8 s on 4 vCPUs (Intel Xeon).", "r²SCAN+rVV10 relaxation (6 atoms, 49 k-points, 5 steps): 11 s on 4 vCPUs (Intel Xeon).", "r²SCAN+rVV10 relaxation (6 atoms, 196 k-points, 2 steps): 5 s on 16 vCPUs (Intel Xeon).", "r²SCAN+rVV10 single point with band energies, 2 runs (6 atoms, 49 k-points): 6 s (bands at 8 k-points) and 10 s (bands at 36 k-points) on 4 vCPUs (Intel Xeon).", "Together these used 4.5 vCPU-minutes."]}}